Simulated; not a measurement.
{"formula": "LuVO4", "space_group": "I4_1/amd", "property": "the gap and the moments in HISS, a hybrid with two range separations", "method": {"name": "a middle-range hybrid, starting from the crystal as relaxed in r²SCAN", "program": "dft", "run_in": "HISS", "in_general": "HISS has exact exchange only at middle range (Lucero et al., 2012). Spin–orbit coupling and zero-point motion are left out. Allowing for those, in our tests it usually beat HSE06 in main-group semiconductors above 1.5 eV (tetrahedral ones mostly within 0.3), copper and silver halides, and wide-gap ionic crystals, though there it stays too narrow. Narrower gaps were too wide, and transition-metal oxides' by up to 3 eV. The DFT code gives the levels and the moments, and our own scripts find the band edges among them.", "caveats": ["The authors of HISS fitted its three parameters partly to the band gaps of a small set of solids, and this crystal may have been among them."]}, "notes": ["The DFT code calculated the crystal as relaxed in r²SCAN, with no atom moved, in HISS, which has exact exchange only at middle range, on PBE: at most 36%, where two electrons are 0.8 Å apart, and none where they meet or are far apart."], "structure": {"origin_choice": 2, "cell": {"a": 7.016, "c": 6.215}, "sites": [["Lu", "4a", 0, 0.75, 0.125], ["V", "4b", 0, 0.25, 0.375], ["O", "16h", 0, 0.0631, 0.1996]], "relaxed_in": "r²SCAN", "starting_structure": "a measured one from the Crystallography Open Database"}, "values": {"band_gap_by_HISS_in_eV": 5.18, "excess_of_the_least_direct_gap_over_the_band_gap_by_HISS_in_eV": 0}, "notes_on_the_results": {"notes": ["Band gap (HISS): 5.18 eV, direct, at Γ. r²SCAN's own gap is 3.32 eV, and direct."]}, "run_times": {"this_calculation": ["HISS single point (12 atoms, 32 k-points): 12 s on 16 vCPUs (AMD EPYC)."]}}